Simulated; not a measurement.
{"formula": "Cs2NbI2Br4", "space_group": "I4/mmm", "property": "magnetic ground state among collinear orders", "method": {"name": "r²SCAN+rVV10", "program": "dft", "known_error": "On insulators without a U in our tests, it told rightly whether a magnet has a net moment or is an antiferromagnet in 124 of 135, missed measured ordered moments by 0.4 μB on average, and gave an order to 9 of 22 that really have none. Its competing phases and elements may have used any of our builds. Put on one zero, their energies agreed within 0.13 meV per atom in nine of ten, but about one magnetic run in fifty ended in another state."}, "notes": ["The moments are spins alone, and a site's is that within a sphere whose radius is about 0.4 of its atom's shortest bond. That holds only a third to three quarters of a 4d or 5d ion's spin.", "The values with spin–orbit coupling rest on a further run, with no atom moved and the spins started along c. All the others leave it out.", "Without a U, the gap in r²SCAN+rVV10 of a compound with moments on an open d shell can be several times too narrow."], "caution": "Some of these results are doubtful; see the notes after them.", "values": {"magnetic_order": "ferromagnetic", "kind_of_order_is_decided_in_this_method": false, "net_moment_μB_per_formula_unit": 1.0, "magnetisation_T": 0.035, "site_moments_μB": {"Nb": 0.69}, "with_spin_orbit": {"sizes_of_spin_moments_μB": {"Nb": 0.7}, "net_spin_moment_μB_per_formula_unit": 1.0}, "without_it_on_the_same_k_points": {"sizes_of_spin_moments_μB": {"Nb": 0.69}, "net_spin_moment_μB_per_formula_unit": 1.0}, "list_of_orders_from_another_structure_or_filling": [{"order": "parallel spins", "energy_meV_per_magnetic_atom": 0}, {"order": "spins opposed in 2/5 of the Nb–Nb pairs at 7.78 Å", "energy_meV_per_magnetic_atom": 1.3}, {"order": "spins opposed in 4/5 of the Nb–Nb pairs at 7.78 Å", "energy_meV_per_magnetic_atom": 3.0}, {"order": "spins opposed in 3/5 of the Nb–Nb pairs at 7.78 Å", "energy_meV_per_magnetic_atom": 9.7}]}, "structure": {"cell": {"a": 7.789, "c": 10.99}, "sites": [["Cs", "4d", 0, 0.5, 0.25], ["Nb", "2a", 0, 0, 0], ["I", "4e", 0, 0, 0.2569], ["Br", "8h", 0.2339, 0.2339, 0]], "relaxed_in": "r²SCAN+rVV10", "starting_structure": "a calculated one from the Alexandria database"}, "ground_state": {"method": "r²SCAN+rVV10", "program": "dft", "energy_above_hull_meV_per_atom": 4}, "notes_on_the_results": {"notes": ["By their coarse meshes of k-points, the list's energies can be several meV off.", "The runs in the list of orders had another structure, spin state or filling of the orbitals than the ground state, so their energies don't measure the coupling of its spins.", "The magnetic order is undecided, since the lowest states are too close to rank with confidence. One of them has opposed spins and no net moment, and the values are for another.", "This is the lowest state found from ten collinear starts. The list's distances and energies, per Nb, are from rougher runs with fewer k-points, on one structure close to the final one. With the two compared states relaxed and with the full k-points, the best other state (spins opposed in 3/5 of the pairs at 7.78 Å) lies 0.5 meV per Nb higher.", "Parallel spins gain 63 meV per Nb on leaving the crystal's symmetry, under which the electrons share a degenerate level's orbitals equally. That comes from filling some of those orbitals rather than others, together with the distortion, and mostly from the filling if the atoms hardly move.", "A distortion to a lower symmetry shifts atoms by up to 0.01 Å, which is averaged out in the structure that is given."]}}